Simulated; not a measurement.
{"formula": "ZrRh4Si2", "space_group": "Pnma", "property": "electric field gradients and quadrupole couplings", "method": {"name": "r²SCAN", "program": "dft", "known_error": "In our tests on 74 crystals, 83 quadrupole couplings of various elements lay typically 10% from the measured ones, and within 25% four times in five, though small ones can be far off."}, "notes": ["The gradients are for atoms at rest. Vzz is the tensor's principal value of largest size. A coupling is the size of eQVzz/h, for the isotope's tabulated quadrupole moment Q (Stone, IAEA, INDC(NDS)-0833, 2021). A site's number counts its element's sites in the structure's order."], "caution": "Some of these results are doubtful; see the notes after them.", "structure": {"cell": {"a": 11.172, "b": 4.044, "c": 8.816}, "sites": [["Zr", "4c", 0.1749, 0.25, 0.1459], ["Rh", "4c", 0.1591, 0.25, 0.4914], ["Rh", "4c", 0.2349, 0.25, 0.8059], ["Rh", "4c", 0.4409, 0.25, 0.171], ["Rh", "4c", 0.5008, 0.25, 0.6142], ["Si", "4c", 0.3617, 0.25, 0.4142], ["Si", "4c", 0.4418, 0.25, 0.8828]], "relaxed_in": "r²SCAN", "starting_structure": "a guess, made by putting other elements into another crystal's structure, and relaxing or resizing it with learned potentials"}, "values": {"sites": {"Zr": {"Vzz_1e21_V_per_m2": 3.85, "asymmetry": 0.58, "Vzz_axis": "at 84° to its shortest bond (to Rh)", "isotope": "91Zr", "quadrupole_coupling_size_MHz": 16.4, "highest_NQR_line_MHz": 4.65}, "Rh1": {"Vzz_1e21_V_per_m2": -4.45, "asymmetry": 0.01}, "Rh2": {"Vzz_1e21_V_per_m2": 3.26, "asymmetry": 0.58}, "Rh3": {"Vzz_1e21_V_per_m2": 1.34, "asymmetry": 0.34}, "Rh4": {"Vzz_1e21_V_per_m2": -3.25, "asymmetry": 0.99}, "Si1": {"Vzz_1e21_V_per_m2": 2.0, "asymmetry": 0.21}, "Si2": {"Vzz_1e21_V_per_m2": 1.64, "asymmetry": 0.63}}}, "ground_state": {"method": "r²SCAN", "program": "dft", "energy_above_hull_meV_per_atom": 0, "magnetic_order": "none"}, "notes_on_the_results": {"notes": ["At Rh1, Rh2, Rh3, Rh4, Si1 and Si2, a coarser mesh of k-points may change the gradient by up to a quarter, or by 0.04 × 10²¹ V/m² where it is small.", "Where the asymmetry is near 1, Vzz's sign and axis say little."]}, "run_times": {"this_property": ["r²SCAN single point with electric field gradients, 2 runs (28 atoms): 30 s (120 k-points) and 37 s (264 k-points) on 16 vCPUs (Intel Xeon)."]}}